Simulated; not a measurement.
{"formula": "Mg3InGa3", "space_group": "C2/m", "property": "electric field gradients and quadrupole couplings", "method": {"name": "r²SCAN", "program": "dft", "known_error": "In our tests on 74 crystals, 83 quadrupole couplings of various elements lay typically 10% from the measured ones, and within 25% four times in five, though small ones can be far off."}, "notes": ["The gradients are for atoms at rest. Vzz is the tensor's principal value of largest size. A coupling is the size of eQVzz/h, for the isotope's tabulated quadrupole moment Q (Stone, IAEA, INDC(NDS)-0833, 2021). A site's number counts its element's sites in the structure's order.", "Spin–orbit coupling is left out, which can move the gradients at and beside In. In our tests it moved some heavy elements' by next to nothing, and Bi's in Bi₂Se₃ by over half."], "caution": "Some of these results are doubtful; see the notes after them.", "values": {"sites": {"Mg1": {"Vzz_1e21_V_per_m2": -0.78, "asymmetry": 0.86, "isotope": "25Mg", "quadrupole_coupling_size_MHz": 3.76, "highest_NQR_line_MHz": 1.02}, "Mg2": {"Vzz_1e21_V_per_m2": 0.81, "asymmetry": 0.56, "isotope": "25Mg", "quadrupole_coupling_size_MHz": 3.88, "highest_NQR_line_MHz": 1.1}, "Mg3": {"Vzz_1e21_V_per_m2": -1.63, "asymmetry": 0.12, "isotope": "25Mg", "quadrupole_coupling_size_MHz": 7.84, "highest_NQR_line_MHz": 2.34}, "In": {"Vzz_1e21_V_per_m2": -3.78, "asymmetry": 0.92, "isotope": "115In", "quadrupole_coupling_size_MHz": 70.6, "highest_NQR_line_MHz": 10.9}, "Ga1": {"Vzz_1e21_V_per_m2": 4.76, "asymmetry": 0.24, "Vzz_axis": "along b", "isotope": "69Ga", "quadrupole_coupling_size_MHz": 19.7, "highest_NQR_line_MHz": 9.93}, "Ga2": {"Vzz_1e21_V_per_m2": -4.82, "asymmetry": 0.8, "Vzz_axis": "at 39° to its shortest bond (to Ga)", "isotope": "69Ga", "quadrupole_coupling_size_MHz": 19.9, "highest_NQR_line_MHz": 11.0}}}, "structure": {"cell": {"a": 7.285, "b": 9.648, "c": 8.624, "beta": 102.74}, "sites": [["Mg", "4g", 0, 0.1901, 0], ["Mg", "4h", 0, 0.2182, 0.5], ["Mg", "4i", 0.3784, 0, 0.1234], ["In", "4i", 0.3143, 0, 0.5285], ["Ga", "4i", 0.0568, 0, 0.2515], ["Ga", "8j", 0.2573, 0.1478, 0.7932]], "relaxed_in": "r²SCAN", "starting_structure": "a calculated one from the Alexandria database"}, "ground_state": {"method": "r²SCAN", "program": "dft", "energy_above_hull_meV_per_atom": 114, "magnetic_order": "none"}, "notes_on_the_results": {"notes": ["By Löwdin's projections, Ga1's p orbital along the axis of Vzz holds 0.80 electrons, and the two across it 0.94 each on average; Ga2's p orbital along the axis of Vzz holds 1.03 electrons, and the two across it 0.85 each on average. These counts move charge from anions to cations, so they compare only between sites with like neighbours, and to about 0.03 electron. In our tests an imbalance of under 0.2 electron followed the gradient poorly.", "At Mg1, Mg2, Mg3 and In, a coarser mesh of k-points may change the gradient by up to a quarter, or by 0.04 × 10²¹ V/m² where it is small.", "Where the asymmetry is near 1, Vzz's sign and axis say little."]}, "run_times": {"this_property": ["r²SCAN single point with electric field gradients, 2 runs (14 atoms): 26 s (700 k-points) and 35 s (320 k-points) on 16 vCPUs.", "r²SCAN single point (14 atoms, 320 k-points): 13 s on 16 vCPUs (AMD EPYC).", "Together these used 20 vCPU-minutes."]}}